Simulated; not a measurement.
{"formula": "Sr2NiAuP2", "space_group": "P-6m2", "property": "orbital make-up of the electronic states", "method": {"name": "r²SCAN, with Löwdin's projections of the states", "program": "our DFT code", "known_error": "In our tests on 61 crystals, our DFT code and VASP agreed within 0.05 eV on a centre and 1 point on a share nine times in ten, but another choice of orbitals often changes a share by 10 to 60% of itself, and typically moves a centre by 0.1 eV, or by 0.3 for an early metal's d and 0.7 for a metal's p."}, "notes": ["Our DFT code projects the states on free atoms' orbitals, made orthogonal by Löwdin's method, and our own script averages over energy, so counts and shares are approximate.", "A shell's centre is the mean energy of the middle 80% of its filled states, over all its element's atoms, and its marks are the means around their 10% and 90% points. Its count includes its share of the bonds, so a formally empty shell has one too.", "Energies are from the Fermi level, and states are counted down to −12 eV, or −17 for P 3p. A shell may have gaps between its marks, so its centre is a mean and needn't be a level. Weight in a distant band can pull a mark far out, and the centre too.", "Densities of states are of both spins, and are converged to about 5%, except beside narrow peaks and in dips. Those at the Fermi level are averaged over about 0.1 eV, so beside a steep edge they take in its tail.", "The rest of the states lies in shells that aren't named, such as most elements' outer s, or in no orbital, as between the atoms. Most metals' empty p shells aren't projected on, so their neighbours' counts and shares take in part of that weight.", "The empty d shell of Sr is projected on for the shares, and not for the counts.", "The d shell of Sr is wide enough to take in part of the neighbours' states, so its weight at the Fermi level can be too high.", "These states are calculated without spin–orbit coupling, which would split Au 5d."], "structure": {"cell": {"a": 4.126, "c": 8.814}, "sites": [["Sr", "2g", 0, 0, 0.2359], ["Ni", "1c", "1/3", "2/3", 0], ["Au", "1f", "2/3", "1/3", 0.5], ["P", "1d", "1/3", "2/3", 0.5], ["P", "1e", "2/3", "1/3", 0]], "relaxed_in": "r²SCAN", "starting_structure": "a calculated one from the Open Quantum Materials Database"}, "values": {"filled_shells": {"Ni 3d": {"electrons_per_atom": 9.0, "centre_eV": -1.21, "lower_mark_eV": -2.8, "upper_mark_eV": -0.4}, "Au 5d": {"electrons_per_atom": 9.6, "centre_eV": -5.45, "lower_mark_eV": -6.8, "upper_mark_eV": -3.4}, "P 3p": {"electrons_per_atom": 4.4, "centre_eV": -2.99, "lower_mark_eV": -6.2, "upper_mark_eV": -0.7}}, "states_at_the_fermi_level_per_eV_per_atom": 0.28, "mean_states_per_eV_per_atom_in_ranges_from_the_fermi_level": {"−1.5 to 0 eV": 1.13, "−0.3 to 0 eV": 0.7, "0 to 0.3 eV": 0.2, "0 to 1.5 eV": 0.27}, "shares_at_the_fermi_level_percent": {"Ni 3d": 46, "P 3p": 29, "Sr 4d": 12, "Au 5d": 4, "the rest": 8}, "states_at_the_fermi_level_per_eV_per_atom_of_its_element": {"Sr 4d": 0.11, "Ni 3d": 0.78, "Au 5d": 0.069, "P 3p": 0.25}}, "ground_state": {"method": "r²SCAN", "program": "our DFT code", "energy_above_hull_meV_per_atom": 68, "magnetic_order": "none"}, "notes_on_the_results": {"notes": ["Within 1.5 eV of the Fermi level the density of states, per eV and atom and averaged over about 0.1 eV, is highest (2.70) at −1.20 eV. It stays above half of that from −1.38 to −1.02 eV. Within 1.5 eV of the Fermi level it is lowest (0.16) at +0.50 eV."]}, "run_times": {"this_property": ["Our DFT code, r²SCAN single point with density of states, 2 runs (6 atoms, 400 k-points, 2,592-point k-mesh for the density of states): 47 to 55 s each on 4 vCPUs (AMD EPYC).", "Of these, the runs added for the analysis of the shells (methods run: r²SCAN) used 3.1 vCPU-minutes.", "Of these, the runs added for the analysis of the Fermi level (methods run: r²SCAN) used 3.7 vCPU-minutes.", "A calculation may also rest on runs that weren't added for it."]}}